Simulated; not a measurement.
{"formula": "PbZrO3", "space_group": "P4mm", "property": "refractive index and optical absorption", "method": {"name": "r²SCAN by independent particles, moved to HSE06's gap, without excitons, local fields, phonons or spin–orbit coupling", "program": "dft", "known_error": "In our tests on 54 crystals with direct gaps over 1.2 eV, it missed the refractive index measured below the gap by 3% on average, while Abbe numbers were about a quarter too high, and absorption near the edge was often only half the measured."}, "notes": ["If p, d or f levels of Pb form a band edge, spin–orbit coupling mixes them, which can shrink the spread between polarisations.", "The onsets share the error of HSE06's gap. In our tests on 56 compounds of Tl, Pb or Bi, HSE06 without spin–orbit coupling missed the measured gap by 0.5 eV on average, and was usually too wide.", "The remaining notes are on the crystal's structure and ground state.", "The gap in r²SCAN is typically 20 to 30% too narrow, by our tests.", "With spin–orbit coupling a gap in r²SCAN is usually too narrow, so it needn't be nearer the real one than the gap without."], "caution": "Some of these results are doubtful; see the notes after them.", "structure": {"cell": {"a": 4.134, "c": 4.281}, "sites": [["Pb", "1a", 0, 0, 0], ["Zr", "1b", 0.5, 0.5, 0.4279], ["O", "1b", 0.5, 0.5, 0.8878], ["O", "2c", 0.5, 0, 0.3483]], "relaxed_in": "r²SCAN", "starting_structure": "a calculated one from the Open Quantum Materials Database"}, "values": {"refractive_index_at_long_wavelengths": 2.3, "electronic_permittivity": 5.27, "refractive_index_at_589_nm": 2.38, "refractive_index_at_589_nm_by_polarisation": {"across c": 2.38, "along c": 2.36}, "birefringence_at_long_wavelengths": 0.022, "birefringence_at_589_nm": 0.023, "abbe_number": 23, "onset_of_direct_absorption_at_1_per_μm_eV": 3.74, "onset_above_band_gap_eV": 0.56, "onset_of_direct_absorption_at_10_per_μm_eV": 4.69, "direct_absorption_at_589_nm_per_μm": 0, "efficiency_of_an_ideal_solar_cell_0.5_μm_thick_by_direct_absorption_percent": 0.3}, "measured": ["Measured on PbZrO3 (Pbam): electronic permittivity 4.8.", "Measured on PbZrO3 (Pbam): refractive index 2.16 (at 589 nm, least principal value).", "Measured on PbZrO3 (Pbam): refractive index 2.2 (at 589 nm, greatest principal value).", "Measured on PbZrO3 (Pbam): refractive index 2.18 (at 589 nm, middle principal value)."], "ground_state": {"method": "r²SCAN", "program": "dft", "energy_above_hull_meV_per_atom": 48, "magnetic_order": "none"}, "notes_on_the_results": {"notes": ["Every transition is moved up by 0.65 eV, which makes the least direct gap 3.73 eV, as in HSE06. The band gap in HSE06 is 3.18 eV, and without phonons nothing is absorbed between the two.", "The transition across r²SCAN's least direct gap, at Z, is allowed: its Kane energy 2|p|²/m is 2.81 eV, as a mean over polarisations (0.00 across c and 8.4 along c).", "Some polarisation reaches 1 per μm at 3.73 eV, and at 4.16 eV all of them do, a spread of 0.43 eV. By axis, it is first reached at 4.16 eV across c and 3.73 eV along c.", "Up to 11 eV, the mean ε₂, smoothed, has peaks of 12 at 6.9 eV and 5.1 at 9.5 eV.", "Sunlight (AM1.5G) offers 1.1 mA/cm² above the band gap of 3.18 eV, of which a film 500 nm thick on a mirror, with no reflection at its front, absorbs 0.1 by direct transitions. With only the radiative loss of a perfect absorber with that gap, a film's efficiency would be 0.3%. With so indirect a gap a real film also absorbs with a phonon's help, as silicon does, and could be far more efficient.", "Spin–orbit coupling, which is left out, narrows the least direct gap by 0.28 eV, and may move the onsets by as much.", "The remaining notes are on the crystal's structure and ground state.", "Another structure of this formula, a measured one (COD 2003071) in space group Pbam, lies 14 meV per atom below the crystal."]}, "run_times": {"this_property": ["HSE06 single point with band energies (5 atoms, 128 k-points, bands at 1 k-point): 11 s on 16 vCPUs (AMD EPYC).", "r²SCAN single point with independent-particle optics, 2 runs (5 atoms, 250 k-points): 6 s (1 k-point for the optics, 14 empty bands) and 41 s (22 empty bands) on 4 vCPUs (Intel Xeon).", "Together these used 6.1 vCPU-minutes."]}}